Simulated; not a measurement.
{"formula": "SrSO4", "space_group": "Pnma", "property": "relaxed structure and ground state", "method": {"name": "r²SCAN+rVV10", "program": "dft", "in_general": "The crystal is relaxed with density functional theory in a plane-wave PAW code, using r²SCAN+rVV10, with spin. That is r²SCAN, a meta-GGA functional, with the nonlocal rVV10 term for dispersion forces. DFT starts from a learned potential's guess (PET-MAD or PET-OMat) where that lies near the starting structure, and from the starting structure too where the guess goes far. A few collinear magnetic orders are tried wherever a moment survives, and the relaxation keeps the starting symmetry unless such an order lowers it. All this is at 0 K, for perfectly ordered crystals, without zero-point energy, spin–orbit coupling or a Hubbard U."}, "values": {"volume_Å3_per_atom": 12.59, "density_g_per_cm3": 4.04, "formation_energy_eV_per_atom": -2.486, "cohesive_energy_eV_per_atom": 5.22, "band_gap_eV": 7.02, "least_direct_gap_eV": 7.08, "magnetic_order": "none"}, "structure": {"cell": {"a": 8.318, "b": 5.306, "c": 6.843}, "sites": [["Sr", "4c", 0.1833, 0.25, 0.1577], ["S", "4c", 0.0639, 0.25, 0.6849], ["O", "4c", 0.1977, 0.25, 0.543], ["O", "4c", 0.4063, 0.25, 0.9106], ["O", "8d", 0.0786, 0.0231, 0.812]], "relaxed_in": "r²SCAN+rVV10", "starting_structure": "a measured one from the Crystallography Open Database", "before_relaxation": {"space_group": "Pnma", "cell": {"a": 8.355, "b": 5.346, "c": 6.867}, "sites": [["Sr", "4c", 0.1839, 0.25, 0.1582], ["S", "4c", 0.062, 0.25, 0.685], ["O", "4c", 0.1929, 0.25, 0.5418], ["O", "4c", 0.4048, 0.25, 0.9077], ["O", "8d", 0.0778, 0.0256, 0.8107]]}}, "measured": ["Measured at an unlisted temperature: a = 8.355 Å, b = 5.346 Å and c = 6.867 Å (Jacobsen et al., The Canadian Mineralogist 36, 1053, 1998; COD 9004483). The relaxed volume is 1.5% smaller. In the measured cell, the relaxed fractional coordinates put every atom within 0.05 Å of its measured place."], "notes_on_the_results": {"notes": ["Relaxed SrSO₄: space group Pnma, 24 atoms in the primitive cell, 12.59 Å³ per atom, 4.04 g/cm³", "Neighbours: Sr has 10 O at 2.51 to 2.94 Å [2 more O at 3.25 Å]. S has 4 O (1 at 1.46, 1 at 1.48 and 2 at 1.49 Å). O1 has 1 S at 1.48 Å and 3 Sr (1 at 2.64 and 2 at 2.94 Å). O2 has 1 S at 1.46 Å and 1 Sr at 2.51 Å. O3 has 1 S at 1.49 Å and 3 Sr (1 at 2.62, 1 at 2.67 and 1 at 2.79 Å).", "Formation energy: −2.486 eV per atom, from fcc Sr (space group Fm-3m, ferromagnetic in r²SCAN+rVV10, unlike the real metal; the moments lower it by about 8 meV per atom), orthorhombic S₈ (space group Fddd) and O₂ molecules.", "Magnetism: no moments survive from a start with parallel spins.", "Band gap (r²SCAN+rVV10): 7.02 eV, indirect, from a point near k = (0, 0, 0.3) to Γ. At their nearest, the two edges' k-points lie 0.28 Å⁻¹ apart. The least direct gap is 7.08 eV, at Γ. Here k is in the reciprocal axes of the conventional cell."]}, "run_times": {"this_calculation": ["r²SCAN+rVV10 single point (24 atoms, 36 k-points, spin-polarised): 1.8 min on 4 vCPUs (Intel Xeon).", "r²SCAN+rVV10 single point (24 atoms, 120 k-points): 16 s on 16 vCPUs (Intel Xeon).", "r²SCAN+rVV10 relaxation (24 atoms, 36 k-points, 8 steps): 39 s on 16 vCPUs (Intel Xeon).", "r²SCAN+rVV10 single point with band energies, 2 runs (24 atoms, 36 k-points): 6 s (bands at 21 k-points) and 27 s (bands at 73 k-points) on 16 vCPUs (Intel Xeon).", "Together these used 31 vCPU-minutes."]}}